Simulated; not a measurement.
{"formula": "Ca3YPd4", "space_group": "P4/mmm", "property": "electric field gradients and quadrupole couplings", "method": {"name": "r²SCAN", "program": "our DFT code", "known_error": "In our tests on 74 crystals, 83 quadrupole couplings of various elements lay typically 10% from the measured ones, and within 25% four times in five, though small ones can be far off."}, "notes": ["The gradients are for atoms at rest. Vzz is the tensor's principal value of largest size. A coupling is the size of eQVzz/h, for the isotope's tabulated quadrupole moment Q (Stone, IAEA, INDC(NDS)-0833, 2021). A site's number counts its element's sites in the structure's order."], "caution": "Some of these results are doubtful; see the notes after them.", "values": {"sites": {"Ca1": {"Vzz_1e21_V_per_m2": -0.22, "asymmetry": 0.0, "Vzz_axis": "along c", "isotope": "43Ca", "quadrupole_coupling_size_MHz": 0.217, "highest_NQR_line_MHz": 0.046}, "Ca2": {"Vzz_1e21_V_per_m2": -0.22, "asymmetry": 0.0, "Vzz_axis": "along c", "isotope": "43Ca", "quadrupole_coupling_size_MHz": 0.212, "highest_NQR_line_MHz": 0.045}, "Y": {"Vzz_1e21_V_per_m2": 1.34, "asymmetry": 0.0}, "Pd1": {"Vzz_1e21_V_per_m2": 1.5, "asymmetry": 0.0, "isotope": "105Pd", "quadrupole_coupling_size_MHz": 23.9, "highest_NQR_line_MHz": 7.18}, "Pd2": {"Vzz_1e21_V_per_m2": null}}}, "structure": {"cell": {"a": 3.504, "c": 14.085}, "sites": [["Ca", "1a", 0, 0, 0], ["Ca", "2g", 0, 0, 0.2484], ["Y", "1b", 0, 0, 0.5], ["Pd", "2h", 0.5, 0.5, 0.1248], ["Pd", "2h", 0.5, 0.5, 0.3848]], "relaxed_in": "r²SCAN", "starting_structure": "a calculated one from the Alexandria database"}, "ground_state": {"method": "r²SCAN", "program": "our DFT code", "energy_above_hull_meV_per_atom": 2, "magnetic_order": "none"}, "notes_on_the_results": {"notes": ["In 10²¹ V/m², Vzz comes out as −0.5 (asymmetry 0.00) at Pd2. That isn't given as a value, since it changes much with the k-points.", "The gradient at Pd1 is what is left of large parts that cancel. In our repeats of gradients over 0.3 × 10²¹ V/m² that passed our other checks, our DFT code's and VASP's sizes differed by over a quarter at 3 of 36 sites of Pd and 12 of 55 of Pt.", "At Y and Pd1, a coarser mesh of k-points may change the gradient by up to a quarter, or by 0.04 × 10²¹ V/m² where it is small."]}, "run_times": {"this_property": ["Our DFT code, r²SCAN single point with electric field gradients (8 atoms, 2,312 k-points): 12 s on 16 vCPUs (AMD EPYC).", "Our DFT code, r²SCAN single point with electric field gradients (8 atoms, 1,014 k-points): 19 s on 4 vCPUs (AMD EPYC).", "Together these used 4.5 vCPU-minutes."]}}